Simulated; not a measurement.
{"formula": "FeV3O8", "space_group": "Cm", "property": "band gap", "method": {"name": "HSE06, without phonons or spin–orbit coupling", "program": "dft", "known_error": "In our tests on 44 magnetic insulators of 3d metals, HSE06 missed the measured gap, mostly an edge of absorption, by 0.7 eV on average, and was usually too wide."}, "notes": ["Whether the gap is direct is judged in the zone of the magnetic cell, which is twice as large as the crystal's primitive cell and folds its bands.", "HSE06 can hold up moments and open a false gap in a compound that is really a metal, as many with one d electron or a mixed valence are.", "The remaining notes are on the crystal's structure and ground state.", "r²SCAN+U can choose the wrong magnetic order, or give one to a crystal that really has none."], "caution": "The crystal's structure or ground state is in some doubt; see the notes after the results.", "structure": {"cell": {"a": 11.943, "b": 3.742, "c": 6.453, "beta": 106.49}, "sites": [["Fe", "2a", 0, 0, 0], ["V", "2a", 0.1088, 0, 0.5807], ["V", "2a", 0.303, 0, 0.0138], ["V", "2a", 0.4109, 0, 0.5895], ["O", "2a", 0.0773, 0, 0.3173], ["O", "2a", 0.1552, 0, 0.9489], ["O", "2a", 0.2607, 0, 0.6668], ["O", "2a", 0.3491, 0, 0.3227], ["O", "2a", 0.4611, 0, 0.9414], ["O", "2a", 0.5773, 0, 0.6117], ["O", "2a", 0.8397, 0, 0.0186], ["O", "2a", 0.9522, 0, 0.6481]], "relaxed_in": "r²SCAN+U (U = 2.5 eV on Fe and 1 eV on V)", "starting_structure": "a calculated one from the Alexandria database"}, "values": {"band_gap_eV": 2.07, "gap_type": "indirect", "least_direct_gap_eV": 2.13, "sizes_of_the_largest_moments_within_atomic_spheres_μB": {"Fe": 3.94, "V": 0.72, "O": 0.14}}, "ground_state": {"method": "r²SCAN+U", "program": "dft", "energy_above_hull_meV_per_atom": 25, "band_gap_eV": 0.86, "magnetic_order": "antiferromagnetic"}, "notes_on_the_results": {"notes": ["The remaining notes are on the crystal's structure and ground state.", "Another structure of this formula, one from Alexandria in space group P-1, lies 6 meV per atom below the crystal.", "In its magnetic order, a distortion shifts atoms by up to 0.01 Å, which is averaged out in the structure that is given."]}, "run_times": {"this_property": ["HSE06 single point with band energies (24 atoms, 36 k-points, bands at 8 k-points, spin-polarised): 2.6 min on 16 vCPUs (AMD EPYC)."]}}